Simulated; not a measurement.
{"formula": "Ca2CuAu3Ga4", "space_group": "P-4m2", "property": "plasma frequency and Fermi velocity", "method": {"name": "r²SCAN", "program": "The DFT code and BoltzTraP2 26.3.1", "known_error": "In our tests on 28 metals, its plasma frequencies missed the measured ones by 13% in the median and were mostly too high, most of all in the magnets Fe and FeSn, at 1.7 and 2.6 times the measured."}, "notes": ["BoltzTraP2 interpolated the bands from 693 irreducible k-points. The sums over the Fermi surface are at 300 K, without spin–orbit coupling. The plasma frequency is Drude's, unscreened. All electrons are taken to have one mean free path λ, which isn't calculated. Correlations that make electrons heavier are left out."], "structure": {"cell": {"a": 4.267, "c": 10.756}, "sites": [["Ca", "2g", 0, 0.5, 0.2446], ["Cu", "1a", 0, 0, 0], ["Au", "1b", 0.5, 0.5, 0], ["Au", "2g", 0, 0.5, 0.6402], ["Ga", "1c", 0.5, 0.5, 0.5], ["Ga", "1d", 0, 0, 0.5], ["Ga", "2g", 0, 0.5, 0.8752]], "relaxed_in": "r²SCAN", "starting_structure": "a calculated one from the Alexandria database"}, "values": {"plasma_frequency_eV": 5.46, "rms_fermi_velocity_1e5_m_per_s": 7.54, "resistivity_times_mean_free_path_1e-16_ohm_m2": 12.8, "lowest_plasma_frequency_eV": 3.65, "highest_plasma_frequency_eV": 6.17, "resistivity_times_mean_free_path_along_best_axis_1e-16_ohm_m2": 10.0, "resistivity_times_mean_free_path_along_worst_axis_1e-16_ohm_m2": 29.8}, "ground_state": {"method": "r²SCAN", "program": "dft", "energy_above_hull_meV_per_atom": 21, "magnetic_order": "none"}, "notes_on_the_results": {"notes": ["The plasma frequency is 6.17 eV in the ab plane and 3.65 along c, with a root mean square of 5.46. On their own k-mesh, these sums have 0.39 states per eV and atom at the Fermi level.", "The resistivity times λ is 10.0 × 10⁻¹⁶ Ω m² in the ab plane and 29.8 along c, with a harmonic mean of 12.8."]}, "run_times": {"this_property": ["r²SCAN single point with band energies (10 atoms, 256 k-points, bands at 50 k-points): 36 s on 4 vCPUs (AMD EPYC).", "r²SCAN single point with band energies, 6 runs (10 atoms, 256 k-points): from 17 s (bands at 112 k-points) to 41 s (bands at 320 k-points) on 16 vCPUs (AMD EPYC), summing to 3.1 min.", "BoltzTraP2, band interpolation and Boltzmann transport, 4 runs (10 atoms): from 9 s (8 bands, 252 irreducible k-points) to 14 s (8 bands, 693 irreducible k-points) on 4 vCPUs (AMD EPYC), summing to 45 s.", "Together these used 55 vCPU-minutes."]}}